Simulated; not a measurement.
{"formula": "MgVNi2", "space_group": "P4/mmm", "property": "magnetic ground state among collinear orders", "method": {"name": "r²SCAN", "program": "dft", "known_error": "On metals of V to Ni other than oxides and halides in our tests, it told rightly whether a magnet has a net moment or is an antiferromagnet in 82 of 96, made strong magnets' net moments 14% too large on average, and gave moments to 13 of 22 that have no magnetic order. Its competing phases and elements may have used any of our builds. Put on one zero, their energies agreed within 0.13 meV per atom in nine of ten, but about one magnetic run in fifty ended in another state."}, "notes": ["The moments are spins alone, and a site's is that within a sphere whose radius is about 0.4 of its atom's shortest bond.", "Plain r²SCAN's moments in the antiferromagnetic metals that we tested were about right where the measured ones are large, but 1 to 2 μB too high where those are about 2 μB or less. Plain r²SCAN also gives moments, small or large, to many metals that have no magnetic order."], "caution": "Some of these results are doubtful; see the notes after them.", "structure": {"cell": {"a": 2.937, "c": 6.171}, "sites": [["Mg", "1a", 0, 0, 0], ["V", "1b", 0, 0, 0.5], ["Ni", "2h", 0.5, 0.5, 0.2958]], "relaxed_in": "r²SCAN", "starting_structure": "a calculated one from the Alexandria database"}, "values": {"magnetic_order": "antiferromagnetic", "kind_of_order_is_decided_in_this_method": true, "net_moment_μB_per_formula_unit": 0.0, "site_moments_μB": {"V": [0.61, -0.61]}, "list_of_orders": [{"order": "the ground state's order (spins opposed in all of the V–V pairs at 2.92 Å and none at 6.20 Å)", "energy_meV_per_magnetic_atom": -4.6}, {"order": "spins opposed in all of the V–V pairs at 2.92 Å and all at 6.20 Å", "energy_meV_per_magnetic_atom": -2.7}, {"order": "no moments", "energy_meV_per_magnetic_atom": 0}]}, "ground_state": {"method": "r²SCAN", "program": "dft", "energy_above_hull_meV_per_atom": 72}, "notes_on_the_results": {"notes": ["By their coarse meshes of k-points, the list's energies can be several meV off.", "Spins are opposed in all of the V–V pairs at 2.94 Å and in none at 4.15 Å. The spins form alternating (110) layers, 2.1 Å apart. Only some starts reach its moments, and DFT often gives such a metal moments that the real one lacks, so this one's may not be real.", "This is the lowest state found from nine collinear starts. The list's distances and energies, per V, are from rougher runs with fewer k-points, on the structure relaxed from parallel spins. With the two compared states relaxed and with the full k-points, this state lies 6.4 meV per V below the state without moments."]}}